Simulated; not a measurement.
{"formula": "MgPt7", "space_group": "Fm-3m", "property": "optical response and colour of a metal", "method": {"name": "r²SCAN", "program": "dft", "known_error": "In our tests on 21 metals, its reflectance near 633 nm missed the measured one by 4 percentage points in the median, but by 19 to 28 in copper, TiN and AuAl₂, and in an earlier test by 38 in VN."}, "notes": ["The spectrum is that of independent particles, without local fields or spin–orbit coupling. The free electrons' damping isn't calculated, but taken as 0.1 eV. The transitions between bands are smeared by 0.1 eV, and their lifetimes, which would smooth peaks and dips, are left out.", "A reflectance is a flat surface's at normal incidence, and the colour is that of its mirror reflection in daylight. They and ε are means over polarisations. The film is free-standing and has that mean ε, and the sunlight is AM1.5G. The sphere is far smaller than the wavelength, and a value for a range is a mean over photon energy.", "The lowest plasmon is taken as the first energy at which ε₁ rises through zero with an ε₂ under 2, or under 5 if that zero is sharp."], "structure": {"cell": {"a": 7.867}, "sites": [["Mg", "4a", 0, 0, 0], ["Pt", "4b", 0.5, 0.5, 0.5], ["Pt", "24d", 0, 0.25, 0.25]], "relaxed_in": "r²SCAN", "starting_structure": "a calculated one from the Materials Project"}, "values": {"unscreened_plasma_energy_of_free_electrons_eV": 7.0, "lowest_plasmon_eV": null, "interband_onset_eV": null, "reflectance_percent": {"450 nm": 65, "550 nm": 74, "633 nm": 79, "650 nm": 79}, "permittivity_at_633_nm": {"ε1": -21, "ε2": 16}, "interband_ε2": {"0.5 eV": 99, "0.75 eV": 62, "1 eV": 44, "1.25 eV": 36, "1.5 eV": 24, "2 eV": 15, "3 eV": 9.0, "5 eV": 4.6}, "plasmonic_quality_−ε1/ε2_at_633_nm": 1.3, "colour_CIELAB": {"L*": 89, "a*": 1, "b*": 7, "C*": 7}, "sunlight_absorbed_by_an_opaque_piece_percent": 21, "daylight_through_a_10_nm_film_percent": 25, "absorption_of_a_small_sphere_in_water_um2_per_um3": {"400 to 700 nm": 16, "700 to 1350 nm": 1.9}, "mean_interband_ε2_from_800_to_2500_nm": 48}, "ground_state": {"method": "r²SCAN", "program": "dft", "energy_above_hull_meV_per_atom": 0, "magnetic_order": "none"}, "notes_on_the_results": {"notes": ["The mean ε₁ first rises through zero at 5.88 eV, but with an ε₂ of 3.9 that is too damped to count as a plasmon. With such a loss a zero counts only if its width is under a fifth of its energy, and this one's width is 3.33 eV. The mean ε has no plasmon up to 24 eV.", "The mean ε₂ of the transitions between bands is already over 1 at 0.3 eV, the lowest energy that is looked at, so no onset is given.", "Between 0.5 and 5 eV, a small sphere of it in water absorbs with its most prominent peak at 4.96 eV, where its cross-section for each volume is 102 μm² per μm³ and ε is −2.0 + 4.7i. The sphere's plasmon needs ε₁ near −3.5 and a small ε₂."]}, "run_times": {"this_property": ["r²SCAN single point with independent-particle optics (8 atoms, 8×8×8 k-mesh, 144 bands, k·p interpolation between the k-points): 66 s on 4 vCPUs (AMD EPYC)."]}}